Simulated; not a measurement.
{"formula": "Zn4Si2O7(OH)2·H2O", "space_group": "Imm2", "property": "the elastic constants, and the bulk, shear and Young's moduli", "method": {"name": "small strains, starting from the crystal as relaxed in vdW-DF-cx", "program": "VASP 6.6.1", "run_in": "vdW-DF-cx", "as_run": ["VASP strained the relaxed crystal, in vdW-DF-cx."], "in_general": "The cell is strained slightly along each independent direction, its atoms are relaxed, and the elastic constants are read from the stresses, in the ground state's own method and magnetic order. The moduli are Hill's means for a dense polycrystal at 0 K. They say how a perfect crystal gives at first, and nothing of when it yields or breaks. Our DFT code, VASP or ABINIT gives the forces and stresses, and our own scripts fit the constants to them. Outside our DFT code they also relax the atoms, and they correct VASP's stress for its cutoff."}, "notes": ["VASP strained the relaxed crystal, in vdW-DF-cx."], "caution": "Some of these results are doubtful; see the notes after them.", "values": {"bulk_modulus_in_GPa": null, "shear_modulus_in_GPa": null, "Young's_modulus_in_GPa": null}, "structure": {"cell": {"a": 8.456, "b": 10.749, "c": 5.093}, "sites": [["Zn", "8e", 0.2032, 0.1614, 0], ["H", "4c", 0.3784, 0, 0.1775], ["H", "4c", 0.4105, 0, 0.6512], ["Si", "4d", 0, 0.1466, 0.5074], ["O", "2a", 0, 0, 0.5993], ["O", "2b", 0, 0.5, 0.0279], ["O", "4c", 0.3062, 0, 0.0269], ["O", "4d", 0, 0.1646, 0.1892], ["O", "8e", 0.161, 0.2062, 0.6343]], "relaxed_in": "vdW-DF-cx", "starting_structure": "a measured one from the Crystallography Open Database"}, "notes_on_the_results": {"notes": ["Stiffness: a strain of about 1% moves atoms by up to 0.31 Å, too far for the stresses to be taken as linear in it, so there are no reliable elastic constants. The crystal is very soft along that motion, or unstable. Atoms of the site H1 move furthest, one of them roughly along [10−2], under the strain ε₂ = −1%, ε₅ = +1.5% (x along a and y in the plane of a and b).", "A linear fit to the stresses all the same gives, in GPa, C₁₁ = 108, C₁₂ = 77.5, C₁₃ = 51.0, C₂₂ = 138, C₂₃ = 51.3, C₃₃ = 110, C₄₄ = 15.2, C₅₅ = 15.3, C₆₆ = 20.9 (atoms relaxed under strains of about 1%, x along a and y in the plane of a and b). Hill's mean of those gives a bulk modulus of 78.4 GPa and a shear modulus of 20.9 GPa. These numbers may be far off, and don't count as results."]}, "run_times": {"this_calculation": ["The learned potential PET-OMat, finite-difference Hessian to precondition DFT's relaxation, 6 runs (20 atoms): 22 to 25 s each on 4 vCPUs (AMD EPYC), summing to 2.3 min.", "VASP, vdW-DF-cx relaxation in a fixed cell for the elastic constants, 6 runs (20 atoms, 96 k-points): from 3.6 min (3 steps) to 21 min (16 steps) on 32 vCPUs (AMD EPYC), summing to 49 min.", "Together these used 26 vCPU-hours."]}}